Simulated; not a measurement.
{"formula": "CaF2", "space_group": "Fm-3m", "property": "relaxed structure and ground state", "method": {"name": "rev-vdW-DF2", "program": "VASP 6.6.1", "in_general": "The crystal is relaxed with density functional theory in VASP, a plane-wave PAW code, using rev-vdW-DF2, a nonlocal van der Waals functional, with spin. DFT starts from a learned potential's guess (PET-MAD or PET-OMat) where that lies near the starting structure, and from the starting structure too where the guess goes far. A few collinear magnetic orders are tried wherever a moment survives, and the relaxation keeps the starting symmetry unless such an order lowers it. All this is at 0 K, for perfectly ordered crystals, without zero-point energy, spin–orbit coupling or a Hubbard U. VASP gives the energies, forces and stresses, and our own optimiser moves the atoms and the cell, with the stress corrected for the finite cutoff."}, "values": {"volume_Å3_per_atom": 13.54, "density_g_per_cm3": 3.19, "formation_energy_eV_per_atom": -4.095, "band_gap_eV": 7.16, "least_direct_gap_eV": 7.42, "magnetic_order": "none"}, "structure": {"cell": {"a": 5.456}, "sites": [["Ca", "4a", 0, 0, 0], ["F", "8c", 0.25, 0.25, 0.25]], "relaxed_in": "rev-vdW-DF2", "starting_structure": "a measured one from the Crystallography Open Database", "before_relaxation": {"space_group": "Fm-3m", "cell": {"a": 5.463}, "sites": [["Ca", "4a", 0, 0, 0], ["F", "8c", 0.25, 0.25, 0.25]]}}, "measured": ["Measured at 298 K: a = 5.463 Å (Schreyer et al., Journal of Applied Crystallography, 2014; COD 2300449). The relaxed volume is 0.4% smaller."], "notes_on_the_results": {"notes": ["Relaxed CaF₂: space group Fm-3m, 3 atoms in the primitive cell, 13.54 Å³ per atom, 3.19 g/cm³", "Neighbours: Ca has 8 F at 2.36 Å [CaF₈ cube]. F has 4 Ca at 2.36 Å. The shortest Ca–Ca distance is 3.86 Å.", "Formation energy: −4.095 eV per atom, from fcc Ca (space group Fm-3m) and F₂ molecules.", "Magnetism: no moments survive from a start with parallel spins.", "Band gap (rev-vdW-DF2): 7.16 eV, indirect, from X to Γ. The least direct gap is 7.42 eV, at Γ."]}, "run_times": {"this_calculation": ["VASP, rev-vdW-DF2 single point, 2 runs (3 atoms): 11 s (5×5×5 k-mesh, spin-polarised, light settings) and 13 s (8×8×8 k-mesh) on 16 vCPUs (AMD EPYC).", "The learned potential PET-OMat, finite-difference Hessian to precondition DFT's relaxation (3 atoms): 9 s on 4 vCPUs (AMD EPYC).", "VASP, rev-vdW-DF2 relaxation (3 atoms, 5×5×5 k-mesh, 3 steps): 17 s on 16 vCPUs (AMD EPYC).", "VASP, rev-vdW-DF2 single point with band energies (3 atoms, 6×6×6 k-mesh, bands at 80 k-points): 20 s on 16 vCPUs (AMD EPYC).", "Together these used 17 vCPU-minutes."]}}